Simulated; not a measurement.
{"formula": "CsGdSe2", "space_group": "R-3m", "property": "Mössbauer parameters", "of": {"nucleus": "155Gd"}, "method": {"name": "r²SCAN+rVV10", "program": "dft", "known_error": "In our tests its isomer shifts missed 17 measured ones by 0.02 mm/s on average, of a range of 0.7."}, "notes": ["The parameters are for atoms at rest. Velocities are for the γ ray of 86.5 keV. The coupling is eQVzz, for the ground level's tabulated quadrupole moment Q of +1270 mb (Stone, IAEA, INDC(NDS)-0833, 2021).", "The isomer shift is against a source in SmPd₃, from the density at the nucleus by a straight line that is fitted to the measured shifts of 17 sites. Thirteen of those sites are in closely related silicides, and none is in an oxide. In our tests on three metals, Vzz was 0.4 to 1.6 times the measured one.", "Spin–orbit coupling is left out, which can move the gradients at and beside Gd. In our tests it moved some heavy elements' by next to nothing, and Bi's in Bi₂Se₃ by over half.", "The gradients are those of the magnetic state, whose order, uneven filling of the orbitals or slight distortion can give a site a gradient or an asymmetry that the structure's symmetry forbids.", "The remaining notes are on the crystal's structure and ground state.", "The gap in r²SCAN+rVV10 is typically 20 to 30% too narrow, by our tests.", "r²SCAN+rVV10 can choose the wrong magnetic order, or give one to a crystal that really has none."], "values": {"sites": {"Gd": {"isomer_shift_mm_per_s": 0.53, "quadrupole_coupling_mm_per_s": 1.57, "Vzz_1e21_V_per_m2": 3.56, "asymmetry": 0.01, "Vzz_axis": "along c"}}}, "structure": {"cell": {"a": 4.256, "c": 24.956}, "sites": [["Cs", "3a", 0, 0, 0], ["Gd", "3b", 0, 0, 0.5], ["Se", "6c", 0, 0, 0.2294]], "relaxed_in": "r²SCAN+rVV10", "starting_structure": "a calculated one from the Alexandria database"}, "ground_state": {"method": "r²SCAN+rVV10", "program": "dft", "energy_above_hull_meV_per_atom": 0, "magnetic_order": "antiferromagnetic"}, "notes_on_the_results": {"notes": ["No hyperfine field is given, since in our tests at Eu and Gd its contact part was 3 to 8 times the whole measured field."]}, "run_times": {"this_property": ["r²SCAN+rVV10 single point with electric field gradients (8 atoms, 196 k-points, spin-polarised): 48 s on 16 vCPUs (Intel Xeon)."]}}